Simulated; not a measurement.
{"formula": "Ca3SeS2", "space_group": "P-3m1", "property": "point defect", "of": {"defect": "Li on Ca's site", "site": ["Ca", "2d", "1/3", "2/3", 0.3255]}, "method": {"name": "DD-RSH-CAM supercell at one k-point, with the atoms held where r²SCAN left them after a search in PBEsol, and corrected for its size", "program": "VASP 6.6.1, with our DFT code for the band gap and the permittivities, and pydefect 0.10.1 for the correction", "known_error": "Four deep acceptors' levels were 0.4 to 1.2 eV deeper than measured."}, "notes": ["Charges from +1 to −1 were calculated, in a supercell of 54 atoms whose images lie 12.2 Å apart. There, at one mean-value k-point, away from Γ, VASP relaxed eleven defect structures with PBEsol, and then, with r²SCAN, the best at each charge that the defect held. A relaxation stops, often at its first step in the second functional, once it is predicted to gain under 4 meV more in the first or 8 meV in the second, and that gain is counted. One that runs out of steps may have up to 50 meV left. The size correction (after Kumagai and Oba) uses a static permittivity of 10.9 to 11.0 by axis. Of two sites it is on the one that is lowest at a charge of −1, by 0.01 eV in PBEsol. Its other charges were started only there, and on another site its levels may differ.", "The remaining notes are on the crystal's structure and ground state.", "The gap in r²SCAN is typically 20 to 30% too narrow, by our tests."], "caution": "Some of these results are doubtful; see the notes after them.", "values": {"stable_charges": null, "transition_levels": null}, "structure": {"cell": {"a": 4.083, "c": 10.008}, "sites": [["Ca", "1a", 0, 0, 0], ["Ca", "2d", "1/3", "2/3", 0.3255], ["Se", "1b", 0, 0, 0.5], ["S", "2d", "1/3", "2/3", 0.8372]], "relaxed_in": "r²SCAN", "starting_structure": "a calculated one from the Open Quantum Materials Database"}, "ground_state": {"method": "r²SCAN", "program": "our DFT code", "energy_above_hull_meV_per_atom": 7, "magnetic_order": "none"}, "notes_on_the_results": {"notes": ["VASP then ran DD-RSH-CAM on three of the defect's structures and on the perfect cell, with the atoms held. Those are the states that were stable in r²SCAN or might become so, and the hybrid hasn't tested any other charge. The valence-band top is the perfect cell's highest level, moved by r²SCAN's step from its k-point to the true top, and the gap of 3.8 eV is DD-RSH-CAM's by our DFT code. DD-RSH-CAM's share of exact exchange falls from 100% at short range to 21% at long range, which is the inverse of the crystal's electronic permittivity, and is half way between at 0.4 Å.", "Its levels in DD-RSH-CAM aren't settled, since at a charge of 0 a carrier has a wide orbital, which in so small a cell gains up to 0.3 eV too much by exchange with itself.", "Counting from the valence-band top, the study from r²SCAN's energies, in HSE06's gap of 3.1 eV, has (0/−1) at 0.62 eV. That puts (0/−1) 2.48 eV below HSE06's conduction-band bottom. That study's energy at a charge of 0 isn't plain r²SCAN's, whose self-interaction tends to spread a carrier. The trapped hole's energy is taken from its orbital, as calculated in the same structure without that carrier.", "These further numbers aren't settled. By DD-RSH-CAM's own states, at +1, 0 and −1, (+1/0) lies 0.21 eV above the valence-band top, and (0/−1) lies 0.62 eV above the valence-band top. The energy of so spread a hole depends on the cell. At its one k-point, the perfect crystal's highest filled level lies 0.13 eV below the valence-band top, and the hole gains up to 0.34 eV by exchange with itself."]}, "run_times": {"this_property": ["Our DFT code, r²SCAN DFPT permittivity and Born charges with their ground state (6 atoms, 72 k-points, further k-points of its own for the field's response): 34 s on 4 vCPUs (AMD EPYC).", "Our DFT code, RPA@r²SCAN dielectric matrix at one q-point with its ground state (6 atoms, 4 k-points, 1,297 empty bands, 150 eV screening cutoff): 10 s on 16 vCPUs (AMD EPYC).", "Our DFT code, DD-RSH-CAM single point (6 atoms, 72 k-points): 19 s on 16 vCPUs (AMD EPYC).", "Our DFT code, r²SCAN single point (6 atoms, 72 k-points): 5 s on 4 vCPUs (Intel Xeon).", "Our DFT code, HSE06 single point (6 atoms, 72 k-points): 17 s on 16 vCPUs (AMD EPYC).", "Our DFT code, r²SCAN single point with band energies (6 atoms, 144 k-points, bands at 4 k-points): 5 s on 4 vCPUs (Intel Xeon).", "Our DFT code, r²SCAN DFPT Γ-point phonons, permittivity and Born charges with their ground state (6 atoms, 72 k-points, further k-points of its own for the field's response): 41 s on 4 vCPUs (Intel Xeon).", "pydefect, finite-size charge corrections, 17 runs: 2 s each on 4 vCPUs, summing to 34 s.", "Its runs, timed or not, include those on the perfect crystal, and the semilocal search for the defect's structures."]}}